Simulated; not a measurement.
{"formula": "InP", "space_group": "F-43m", "property": "a dopant's or impurity's charge states, levels and formation energy", "of": {"defect": "Mo on In's site"}, "series": ["Guests on In's site in InP (F-43m)", "Mo on In's site in different crystals"], "results": {"r²SCAN+rVV10": {"method": {"name": "r²SCAN+rVV10 supercell at one k-point, searched from several starting structures in PBEsol, corrected for its size, and set against HSE06's band edges, with the energies of the states that are stable or nearly so from a larger supercell of 128 atoms at four k-points", "program": "VASP 6.6.1 for the supercells and the alignment of the band edges, and our DFT code for the host's permittivities, gap in HSE06 and competing phases, with our own scripts for the search, the relaxations and the size correction", "known_error": "As it's run here, against 33 measured levels of 4d and 5d metals on a site (21 in Si or Ge), this method was 0.18 eV off on average, or 14% of the gap (35% at worst), and mostly too high, where guessing mid-gap is 26% off. Any that it didn't find in the gap (5) count as at its edge. That passed our mark. The tests of the method as it's run here weren't blind: the calculation, and our rules for which values count, were refined after results on those cases had been seen, though nothing was fitted to them. Formation energies were checked only for 8 interstitial 3d metals in Si, and were 0.43 eV (16%) from measured ones on average, and mostly too low.", "formation_energies": "They are VASP's, all shifted by under 0.01 eV, which is our DFT code's difference from it on single points at a charge of +1, each with its own elements. That is because VASP's PAW files here are lighter."}, "values": {"host_band_gap_in_HSE06_eV": 1.42, "stable_charges": [1, 0, -1], "transition_levels": [{"charges": "+1/0", "above_valence_band_eV": 1.06, "below_conduction_band_eV": 0.36}, {"charges": "0/-1", "above_valence_band_eV": 1.41, "below_conduction_band_eV": 0.01}], "formation_energy_with_fermi_level_at_valence_band_top_eV": {"+1": 1.78, "0": 2.84, "-1": 4.25, "-2": 6.32}, "formation_energy_with_fermi_level_in_mid_gap_eV": 2.49, "growth_for_these_energies": {"favours_the_defect": "most", "chemical_potentials_from_elements_at_0_K_eV": {"Mo": -0.74, "In": 0.0}, "in_equilibrium_with": ["solid MoP from the Materials Project"]}, "unpaired_electrons": {"+1": 2, "0": null, "-1": 0}, "capture_of_a_carrier": {"check_of_the_relaxation_energy": {"method": "r²SCAN+rVV10 in VASP, on its own structures, corrected for each cell's size", "in_the_first_supercell_at_one_k_point_eV": 0.1, "in_128_atoms_with_four_k_points_eV": 0.1}, "charge_before": 0, "captures": "hole", "zero_phonon_line_eV": 1.06, "relaxation_energy_eV": 0.1, "mean_phonon_energy_meV": null, "huang_rhys_factor": null, "classical_barrier_to_nonradiative_capture_eV": null, "emission_peak_if_radiative_eV": 0.96, "emission_width_at_300_K_eV": 0.17}}, "bader_charges": {"method": "Bader's partition of r²SCAN+rVV10's density in our DFT code, on VASP's structures and spins, in units of e. They are usually much smaller than formal charges.", "by_the_cell's_charge": {"+1": {"guest": 1.09, "atom_that_it_replaces": 0.97, "nearest_neighbours": [{"element": "P", "count": 4, "mean_charge": -0.93, "in_the_perfect_crystal": -0.97}]}, "0": {"guest": 0.97, "atom_that_it_replaces": 0.97, "nearest_neighbours": [{"element": "P", "count": 4, "mean_charge": -0.93, "in_the_perfect_crystal": -0.97}]}, "−1": {"guest": 0.85, "atom_that_it_replaces": 0.97, "nearest_neighbours": [{"element": "P", "count": 4, "mean_charge": -0.93, "in_the_perfect_crystal": -0.97}]}}}, "second_code": {"method": "Our DFT code repeated the stable states in r²SCAN+rVV10 as single points on VASP's structures and spins, with its own PAW files and its own energies of the elements. It then searched each for a lower electronic state, with the spin free and the atoms held. The structures, the band edges, any change in a larger supercell and any hydrogen-like estimate are taken from the first calculation, so those aren't checked.", "levels_above_valence_band": {"(+1/0)": {"VASP_eV": 1.06, "dft_eV": 1.07, "difference_as_percent_of_the_gap": 0.7}, "(0/−1)": {"VASP_eV": 1.41, "dft_eV": 1.42, "difference_as_percent_of_the_gap": 0.6}}, "formation_energy_from_the_elements_in_mid_gap": {"VASP_eV": 1.74, "dft_eV": 1.75, "difference_as_percent": 0.2}, "search_by_charge": {"+1": "It found no state more than 0.05 eV lower.", "0": "It found no state more than 0.05 eV lower.", "−1": "It found no state more than 0.05 eV lower."}}, "g0w0": {"method": "Our DFT code ran G₀W₀ from r²SCAN, without spin–orbit coupling, on the host's own cell, with a k-mesh of 4×4×4, and on the defect's closed shells, with the supercell's 54 sites and one k-point. A closed shell's quasiparticle gives the level with the atoms held, and our own code corrects that for the cell's size, taking its charge as a point. VASP's energy of the relaxation that follows is added where an electron leaves, and subtracted where one arrives. A level that takes several electrons at once is the mean of its steps. These levels weren't converged in the cell's size or checked against measurements, and a d or f level can depend strongly on the functional from which G₀W₀ starts.", "host's_gap_eV": 1.41, "levels": {"(0/−1)": {"r²SCAN+rVV10's_level_as_percent_of_HSE06's_gap": 100, "G₀W₀'s_level_above_its_valence_band_eV": 1.51, "as_percent_of_its_gap": 108, "steps": [{"from_charge": -1, "to_charge": 0, "G₀W₀'s_level_with_the_atoms_held_eV": 1.41, "r²SCAN+rVV10's_relaxation_energy_eV": 0.09, "change_in_a_larger_supercell_eV": 0.01}]}}}}, "HSE06": {"method": {"name": "HSE06 supercell at one k-point, with the atoms relaxed from where r²SCAN+rVV10 left them after a search in PBEsol, and also from where the other hybrid did, and corrected for its size, with r²SCAN+rVV10's changes of energy in a larger supercell of 128 atoms at four k-points", "program": "Our DFT code, after the semilocal runs in VASP 6.6.1, with our own scripts for the search, the relaxations and the size correction", "known_error": "As it's run here, against 33 measured levels of 4d and 5d metals on a site (21 in Si or Ge), this method was 0.12 eV off on average, or 10% of the gap (32% at worst), and mostly too high, where guessing mid-gap is 26% off. Any that it didn't find in the gap (6) count as at its edge. That passed our mark. The tests of the method as it's run here weren't blind: the calculation, and our rules for which values count, were refined after results on those cases had been seen, though nothing was fitted to them."}, "values": {"host_band_gap_eV": 1.42, "stable_charges": [1, 0], "transition_levels": [{"charges": "+1/0", "above_valence_band_eV": 1.01, "below_conduction_band_eV": 0.41}], "capture_of_a_carrier": {"check_of_the_relaxation_energy": {"method": "r²SCAN+rVV10 in VASP, on its own structures, corrected for each cell's size", "in_the_first_supercell_at_one_k_point_eV": 0.1, "in_128_atoms_with_four_k_points_eV": 0.1}, "charge_before": 0, "captures": "hole", "zero_phonon_line_eV": 1.01, "relaxation_energy_eV": 0.13, "mean_phonon_energy_meV": null, "huang_rhys_factor": null, "classical_barrier_to_nonradiative_capture_eV": null, "emission_peak_if_radiative_eV": 0.88, "emission_width_at_300_K_eV": 0.19}}}, "DD-RSH-CAM": {"method": {"name": "DD-RSH-CAM supercell at one k-point, with the atoms relaxed from where r²SCAN+rVV10 left them after a search in PBEsol, and corrected for its size, with r²SCAN+rVV10's changes of energy in a larger supercell of 128 atoms at four k-points", "program": "Our DFT code, after the semilocal runs in VASP 6.6.1, with our own scripts for the search, the relaxations and the size correction", "known_error": "As it's run here, against 31 measured levels of 4d and 5d metals on a site (21 in Si or Ge), this method was 0.17 eV off on average, or 13% of the gap (32% at worst), and mostly too high, where guessing mid-gap is 25% off. Any that it didn't find in the gap (6) count as at its edge. That passed our mark. It gave no value for 2 more. The tests of the method as it's run here weren't blind: the calculation, and our rules for which values count, were refined after results on those cases had been seen, though nothing was fitted to them."}, "values": {"host_band_gap_eV": 1.45, "stable_charges": [1, 0], "transition_levels": [{"charges": "+1/0", "above_valence_band_eV": 1.01, "below_conduction_band_eV": 0.44}], "capture_of_a_carrier": {"charge_before": 0, "captures": "hole", "zero_phonon_line_eV": 1.01, "relaxation_energy_eV": 0.24, "mean_phonon_energy_meV": 29, "huang_rhys_factor": 8.4, "classical_barrier_to_nonradiative_capture_eV": 0.62, "emission_peak_if_radiative_eV": 0.77, "emission_width_at_300_K_eV": 0.28}}}}, "formation_energy_from_the_elements_in_mid_gap": {"about": "The guest comes from its element at 0 K, and any atom that it replaces returns to its own, so no compound limits their chemical potentials. The Fermi level is in the middle of HSE06's gap, and each method has its own lowest charge there. The elements have r²SCAN's structures and magnetic orders in each method, but for weak moments and moves worth under 0.05 eV, and any change that r²SCAN found in a larger supercell is added in each. Unless it's noted otherwise, the r²SCAN and rev-vdW-DF2 values are VASP's, shifted by our DFT code's difference from it on single points in r²SCAN. The HSE06 value comes from the same code and supercells as its levels, with no dispersion forces. The rev-vdW-DF2 value comes from single points in VASP on r²SCAN's structures and spins, at each charge within 0.5 eV of the lowest in r²SCAN. HSE06's and rev-vdW-DF2's formation energies haven't been checked against measurements. HSE06's value rests on elemental Mo, and a hybrid is poorly suited to a metal with partly filled d bands.", "r²SCAN+rVV10": {"program": "VASP, shifted towards our DFT code", "charge": 1, "energy_eV": 1.75}, "HSE06": {"program": "our DFT code", "charge": 1, "energy_eV": 1.74, "by_charge_with_fermi_level_at_valence_band_top_eV": {"+1": 1.03, "0": 2.04}}, "rev-vdW-DF2": {"program": "VASP, shifted towards our DFT code", "charge": 1, "energy_eV": 1.75}, "agreement": {"on_the_sign": "they agree", "spread_eV": 0.01, "spread_as_percent_of_the_mean_size": 1}}, "explaining_quantities": {"about": "These are for the first supercell, and the charges that came out stable, except those whose energy is only an estimate. Each functional relaxes from the last one's structure, and stops once it's predicted to gain under 8 meV more (16 in r²SCAN, after its first step), so distances may be a few hundredths of an Å off its own minimum, or still the last one's. One k-point can split bonds that should be equal, by as much as 6% for a soft centre in a narrow gap, and so a splitting of that size doesn't show a real distortion. A guest's move off its site may be false too. Orbitals are Kohn–Sham ones at the supercell's one k-point, which misses the band edges, and count from that functional's own valence-band top with no correction for the cell's charge, so they aren't transition levels. The nearest atoms needn't all be bonded.", "host_band_edges_on_r²SCAN+rVV10's_structure_with_the_mean_potentials_aligned": {"r²SCAN+rVV10": {"valence_band_top_eV": 0.0, "conduction_band_bottom_eV": 1.06}, "HSE06": {"valence_band_top_eV": -0.24, "conduction_band_bottom_eV": 1.18}}, "host_static_permittivity_in_r²SCAN_principal_values": [12.5, 12.5, 12.5], "r²SCAN+rVV10": {"moments_and_shares": "within VASP's atomic spheres", "nearest_atoms_of_the_replaced_atom_Å": {"P": [2.54, 2.55, 2.55, 2.55]}, "by_charge": {"+1": {"nearest_atoms_Å": {"P": [2.39, 2.39]}, "guest_off_its_site_Å": 0.05, "largest_move_of_a_host_atom_Å": 0.19, "the_cell's_moment_μB": 2, "moment_on_the_guest_μB": 1.53, "highest_filled_orbital": {"eV": -0.17, "percent_on_the_guest": 28}, "lowest_empty_orbital": {"eV": 1.05, "percent_on_the_guest": 70}}, "0": {"is_settled": false, "nearest_atoms_Å": {"P": [2.37, 2.37, 2.38, 2.39]}, "guest_off_its_site_Å": 0.03, "largest_move_of_a_host_atom_Å": 0.18, "the_cell's_moment_μB": 1, "moment_on_the_guest_μB": 0.77, "highest_filled_orbital": {"eV": 0.82, "percent_on_the_guest": 70}, "lowest_empty_orbital": {"eV": 1.19, "percent_on_the_guest": 70}}, "-1": {"nearest_atoms_Å": {"P": [2.34, 2.34, 2.37, 2.38]}, "guest_off_its_site_Å": 0.0, "largest_move_of_a_host_atom_Å": 0.21, "the_cell's_moment_μB": 0, "highest_filled_orbital": {"eV": 0.95, "percent_on_the_guest": 69}, "lowest_empty_orbital": {"eV": 1.64, "percent_on_the_guest": 42}}}}, "HSE06": {"moments_and_shares": "Hirshfeld's and Voronoi's, in our DFT code", "nearest_atoms_of_the_replaced_atom_Å": {"P": [2.54, 2.55, 2.55, 2.55]}, "by_charge": {"+1": {"no_atom_moved_in_this_functional": true, "nearest_atoms_Å": {"P": [2.39, 2.39]}, "guest_off_its_site_Å": 0.05, "largest_move_of_a_host_atom_Å": 0.19, "the_cell's_moment_μB": 2, "moment_on_the_guest_μB": 1.58, "highest_filled_orbital": {"eV": -0.25, "percent_on_the_guest": 6}, "lowest_empty_orbital": {"eV": 1.51, "percent_on_the_guest": 36}}, "0": {"nearest_atoms_Å": {"P": [2.38, 2.38, 2.39]}, "guest_off_its_site_Å": 0.04, "largest_move_of_a_host_atom_Å": 0.18, "the_cell's_moment_μB": 1, "moment_on_the_guest_μB": 0.79, "highest_filled_orbital": {"eV": 0.62, "percent_on_the_guest": 51}, "lowest_empty_orbital": {"eV": 1.78, "percent_on_the_guest": 46}}}}, "DD-RSH-CAM": {"moments_and_shares": "Hirshfeld's and Voronoi's, in our DFT code", "nearest_atoms_of_the_replaced_atom_Å": {"P": [2.54, 2.55, 2.55, 2.55]}, "by_charge": {"+1": {"nearest_atoms_Å": {"P": [2.39, 2.39, 2.39, 2.39]}, "guest_off_its_site_Å": 0.06, "largest_move_of_a_host_atom_Å": 0.2, "the_cell's_moment_μB": 2, "moment_on_the_guest_μB": 1.66, "highest_filled_orbital": {"eV": -0.26, "percent_on_the_guest": 2}, "lowest_empty_orbital": {"eV": 1.58, "percent_on_the_guest": 35}}, "0": {"nearest_atoms_Å": {"P": [2.42, 2.42, 2.42, 2.43]}, "guest_off_its_site_Å": 0.06, "largest_move_of_a_host_atom_Å": 0.17, "the_cell's_moment_μB": 3, "moment_on_the_guest_μB": 2.27, "highest_filled_orbital": {"eV": 0.59, "percent_on_the_guest": 35}, "lowest_empty_orbital": {"eV": 1.96, "percent_on_the_guest": 35}}}}}, "structure": {"host": {"relaxed_in": "r²SCAN+rVV10", "relaxed_by": "our DFT code", "cell": {"a": 5.886}, "sites": [["In", "4a", 0, 0, 0], ["P", "4c", 0.25, 0.25, 0.25]], "starting_structure": "a measured one from the Crystallography Open Database"}, "defect_in_r²SCAN+rVV10": {"supercell_vectors_Å": [[-8.829, 0.0, 8.829], [0.0, 8.829, 8.829], [-8.829, 8.829, 0.0]], "the_16_nearest_atoms_from_the_guest_by_charge_Å": {"+1": [["P", -1.36, 1.42, -1.36], ["P", 1.36, 1.43, 1.35], ["P", 1.4, -1.35, -1.4], ["P", -1.41, -1.35, 1.39], ["In", 2.95, -2.89, 0.02], ["In", 0.02, -2.89, 2.95], ["In", -0.03, -2.89, -2.96], ["In", -2.96, -2.89, -0.03], ["In", 2.93, 0.04, 2.93], ["In", -2.95, 0.04, -2.94], ["In", -2.95, 0.08, 2.94], ["In", 2.94, 0.08, -2.95], ["In", 2.93, 2.99, -0.04], ["In", -0.04, 2.99, 2.93], ["In", 0.02, 2.99, -2.94], ["In", -2.94, 2.99, 0.03]], "0, not settled": [["P", 1.37, -1.36, -1.37], ["P", -1.38, -1.36, 1.37], ["P", 1.35, 1.39, 1.38], ["P", -1.36, 1.39, -1.38], ["In", 0.01, -2.9, 2.93], ["In", -0.02, -2.9, -2.93], ["In", 2.93, -2.91, 0.0], ["In", -2.93, -2.9, 0.0], ["In", 2.91, 0.02, -2.93], ["In", -2.92, 0.03, 2.93], ["In", 2.93, 0.03, 2.93], ["In", 2.91, 2.95, 0.0], ["In", -2.93, 0.03, -2.93], ["In", -2.92, 2.95, 0.0], ["In", -0.02, 2.97, 2.93], ["In", 0.01, 2.97, -2.94]], "-1": [["P", 1.35, -1.37, -1.34], ["P", -1.34, -1.37, 1.35], ["P", 1.37, 1.36, 1.37], ["P", -1.38, 1.37, -1.38], ["In", 2.9, -0.03, -2.9], ["In", -2.9, -0.03, 2.9], ["In", 0.02, -2.91, -2.91], ["In", -2.91, -2.91, 0.02], ["In", 2.91, -2.92, -0.02], ["In", -0.02, -2.92, 2.91], ["In", 2.92, 2.92, 0.01], ["In", 0.01, 2.92, 2.92], ["In", -2.92, 2.92, -0.01], ["In", -0.01, 2.92, -2.92], ["In", 2.92, 0.01, 2.92], ["In", -2.93, 0.02, -2.93]]}}}, "notes": {"on all the methods": ["Charges from +3 to −3 were calculated, in a supercell of 54 atoms whose images lie 12.5 Å apart. There, at one mean-value k-point, away from Γ, VASP relaxed 47 defect structures with PBEsol, and then, with r²SCAN+rVV10, the best at each charge that the defect held. A relaxation stops, often at its first step in the second functional, once it is predicted to gain under 4 meV more in the first or 8 meV in the second (16 after its first step), and that gain is counted. One that runs out of steps may have up to 50 meV left. The size correction (after Kumagai and Oba) uses a static permittivity of 12.5. Of the structures in PBEsol, 16 began from random distortions, at charges of +2, +1, 0 and −1. Where PBEsol left other forms near the best there, the lowest few were relaxed in r²SCAN+rVV10 too. That stage found no clearly lower state that is counted.", "Only the nearest neighbours are listed, so longer bonds may be left out.", "Every value leaves out spin–orbit coupling, which in r²SCAN+rVV10 narrows the host's gap by 0.03 eV (3%).", "The host was relaxed with its symmetry kept. On a coarser k-mesh that both codes took, VASP's gap with the supercell's PAW files differs from our DFT code's in HSE06 by −0.004 eV (−0.2%), and in DD-RSH-CAM by −0.016 eV (−1.1%).", "DD-RSH-CAM's share of exact exchange comes from the electronic permittivity in r²SCAN, and wasn't made self-consistent. Fitted to the screening in the random-phase approximation on r²SCAN's bands, its inverse range is 1.20 Å⁻¹.", "The search can still miss a lower structure. In 91 settled defects of a random sample, twelve further random starting structures at each charge that they held lowered the least energy at some Fermi level by over 0.1 eV in 11, in r²SCAN's first supercell. The median of those falls was 0.4 eV (17% of the gap), and the largest 1.9 eV. Counting unstable charges too, 27 of 424 states fell by over 0.1 eV. This record's values include no such further random structures.", "To scale any error here, 0.1 eV is 7.1% of this crystal's gap in HSE06. The tests and other runs of ours that the methods' notes cite mostly used earlier builds of the programs."], "on r²SCAN+rVV10": ["Aligned by the mean electrostatic potential, HSE06's valence-band top lies 0.24 eV below r²SCAN+rVV10's, and its conduction-band bottom 0.12 eV above r²SCAN+rVV10's, whose gap is 1.06 eV with the supercell's settings. Unless it is said below, a deep level stays put while those edges move, so its depth changes by that edge's shift.", "With r²SCAN+rVV10, VASP also relaxed the states that are stable or nearly so in a larger supercell, of 128 atoms whose images lie 16.6 Å apart, and corrected them likewise. That changed their energies by 0.00 eV at +1, +0.03 eV at 0 and +0.04 eV at −1. In that cell they and the perfect crystal were last relaxed with four k-points in place of one, which by itself changed their energies by up to 0.03 eV. One more state was run in that cell, but at a charge of +2, a carrier that was held in the first cell didn't stay localised there by our test, which can be too strict, so its energy is less sure. The results include those changes, while the structures and the relaxation that follows a capture are the first cell's. Any other charge takes the change of the nearest one that was repeated. Counting from the valence-band top, the first cell alone gave (+1/0) at 1.03 eV; (0/−1) at 1.40 eV.", "At a charge of +1, with two unpaired electrons and 80% of the atoms' spin on one Mo, it has 4 P at 2.39 Å, where In had 4 P at 2.55 Å. At a charge of 0, with one unpaired electron and 79% of the atoms' spin on one Mo, it has 4 P at 2.38 Å, where In had 4 P at 2.55 Å. At a charge of −1, it has 4 P at 2.34 to 2.38 Å, where In had 4 P at 2.55 Å.", "At a charge of 0 the defect can capture a hole from the valence-band top, which frees 1.06 eV. The atoms then move, by 1.4 amu^½ Å in mass-weighted distance, and give 0.10 eV to phonons, so the emission peaks at 0.96 eV. Of that relaxation, 0.05 eV is the correction for the cell's size, mostly for the ions' polarisation beyond it. The motion and its forces are only those within the cell. They relax too little within the cell for the phonons' energy to be told from noise, but by a classical estimate the band is 0.17 eV wide at half its height at 300 K. As it came, that energy is 24 meV, for a Huang–Rhys factor of 4.1, which is only for information. The two states' parabolas cross 2.4 eV up, which is the classical barrier to capture without light. Any error in HSE06's gap passes into these energies. This isn't the light of a transition within Mo's own d or f shells, which wasn't calculated. With so little relaxation the barrier can't be told from noise either. In our tests of an earlier version of this method in GaN, emission peaks were 0.15 to 0.9 eV too low, or 4 to 26% of its gap.", "Where Mo has a partly filled d or f shell, its levels are less sure, since r²SCAN misplaces such a shell. The spin isn't settled, since in the first supercell, with three unpaired electrons the charge of 0 lies only about 0.03 eV higher than with one.", "With the Fermi level at the valence-band top, the formation energy is 8.74 eV at a charge of −3. By these runs that charge is never stable, and in a larger cell the defect may not keep it.", "At a charge of −2, where it isn't stable, the last carriers may be the band's own, which only so small a cell holds near the defect. The level (0/−1) lies inside r²SCAN's own conduction band, and would leave the gap if it moved with that edge to HSE06's. The level (0/−1) lies so near the conduction-band bottom that the charge −1 may not be stable.", "The chemical potentials rest on energies at 0 K in r²SCAN+rVV10, by our DFT code, of the elements, the host and any competing phases, each relaxed within its symmetry and searched for lower magnetic states in small cells. Those phases were picked from lists of known and predicted crystals by earlier calculations and learned potentials' estimates, so one may have been missed. Unmeasured cells that seem to be only the host with a little of the guest weren't counted.", "The formation energy depends only on the difference between the two chemical potentials, and other pairs may give the same."], "on HSE06": ["Our DFT code then relaxed the perfect cell and ten of the defect's structures in HSE06, on the same lattice but without dispersion forces. The perfect cell's atoms hardly moved. The valence-band top is the perfect cell's highest level, moved by HSE06's step from its k-point to the true top, and the gap of 1.4 eV is HSE06's by our DFT code.", "At each structure's end our DFT code searched for a lower electronic state, with the net spin free. The atoms were held in that search, so it can miss a state that is lower only once they have moved. For the states that count it found none more than 0.03 eV lower.", "At a charge of 0 the defect was also relaxed from the structure and spin that it has in DD-RSH-CAM, which gave no clearly lower state that it holds tightly.", "With r²SCAN+rVV10, VASP also relaxed the states that are stable or nearly so in a larger supercell, of 128 atoms whose images lie 16.6 Å apart, and corrected them likewise. That changed their energies by 0.00 eV at +1, +0.03 eV at 0 and +0.04 eV at −1. In that cell they and the perfect crystal were last relaxed with four k-points in place of one, which by itself changed their energies by up to 0.03 eV. One more state was run in that cell, but at a charge of +2, a carrier that was held in the first cell didn't stay localised there by our test, which can be too strict, so its energy is less sure. HSE06 wasn't run in that cell, and its energies at those charges are given the same changes. Any other charge takes the change of the nearest one that was repeated.", "As the Fermi level rises through the gap, the defect's charge goes from +1 to 0. (+1/0) lies 1.01 eV above the valence-band top and 0.41 eV below the conduction-band bottom. No negative state was found to be stable in the gap (though the crossing (0/−1) lies only 0.04 eV inside the conduction band).", "Counting from the valence-band top, the study from r²SCAN+rVV10's energies, in the same gap, has (+1/0) at 1.06 eV; (0/−1) at 1.41 eV.", "At a charge of +1, with two unpaired electrons and 78% of the atoms' spin on one Mo, it has 4 P at 2.39 Å, where In had 4 P at 2.55 Å. At a charge of 0, with one unpaired electron and 78% of the atoms' spin on one Mo, it has 4 P at 2.39 Å, where In had 4 P at 2.55 Å.", "The defect's own relaxation in HSE06 gained 0.02 eV at +3, 0.00 eV at +2, 0.00 eV at +1, 0.01 eV at 0, 0.01 eV at −1, 0.01 eV at −2 and 0.01 eV at −3.", "At a charge of 0 the defect can capture a hole from the valence-band top, which frees 1.01 eV. The atoms then move, by 1.6 amu^½ Å in mass-weighted distance, and give 0.13 eV to phonons, so the emission peaks at 0.88 eV. Of that relaxation, 0.05 eV is the correction for the cell's size, mostly for the ions' polarisation beyond it. The motion and its forces are only those within the cell. They relax too little within the cell for the phonons' energy to be told from noise, but by a classical estimate the band is 0.19 eV wide at half its height at 300 K. As it came, that energy is 23 meV, for a Huang–Rhys factor of 5.5, which is only for information. The two states' parabolas cross 1.6 eV up, which is the classical barrier to capture without light. Any error in HSE06's gap passes into these energies. This isn't the light of a transition within Mo's own d or f shells, which wasn't calculated. With so little relaxation the barrier can't be told from noise either. This hybrid's light, as it's calculated here, wasn't checked against measurement.", "Where Mo has a partly filled d or f shell, its levels are less sure, since its starting structures and spins come from semilocal functionals, and a hybrid too can misplace such a shell."], "on DD-RSH-CAM": ["Our DFT code then relaxed the perfect cell and nine of the defect's structures in DD-RSH-CAM, on the same lattice but without dispersion forces. The perfect cell's atoms hardly moved. The valence-band top is the perfect cell's highest level, moved by DD-RSH-CAM's step from its k-point to the true top, and the gap of 1.5 eV is DD-RSH-CAM's by our DFT code. DD-RSH-CAM's share of exact exchange falls from 100% at short range to 10% at long range, which is the inverse of the crystal's electronic permittivity, and is half way between at 0.4 Å.", "At each structure's end our DFT code searched for a lower electronic state, with the net spin free. The atoms were held in that search, so it can miss a state that is lower only once they have moved. For the states that count it found none more than 0.03 eV lower.", "With r²SCAN+rVV10, VASP also relaxed the states that are stable or nearly so in a larger supercell, of 128 atoms whose images lie 16.6 Å apart, and corrected them likewise. That changed their energies by 0.00 eV at +1, +0.03 eV at 0 and +0.04 eV at −1. In that cell they and the perfect crystal were last relaxed with four k-points in place of one, which by itself changed their energies by up to 0.03 eV. One more state was run in that cell, but at a charge of +2, a carrier that was held in the first cell didn't stay localised there by our test, which can be too strict, so its energy is less sure. DD-RSH-CAM wasn't run in that cell, and its energies at those charges are given the same changes. Any other charge takes the change of the nearest one that was repeated.", "As the Fermi level rises through the gap, the defect's charge goes from +1 to 0. (+1/0) lies 1.01 eV above the valence-band top and 0.44 eV below the conduction-band bottom. No negative state was found to be stable in the gap (though the crossing (0/−1) lies only 0.19 eV inside the conduction band).", "Counting from the valence-band top, the study from r²SCAN+rVV10's energies, in HSE06's gap of 1.4 eV, has (+1/0) at 1.06 eV; (0/−1) at 1.41 eV. That puts (+1/0) 0.36 eV and (0/−1) 0.01 eV below HSE06's conduction-band bottom.", "At a charge of +1, with two unpaired electrons and 82% of the atoms' spin on one Mo, it has 4 P at 2.39 Å, where In had 4 P at 2.55 Å. At a charge of 0, with three unpaired electrons and 75% of the atoms' spin on one Mo, it has 4 P at 2.42 Å, where In had 4 P at 2.55 Å.", "The defect's own relaxation in DD-RSH-CAM gained 0.03 eV at +3, 0.01 eV at +2, 0.00 eV at +1, 0.02 eV at 0, 0.01 eV at −1, 0.01 eV at −2 and 0.01 eV at −3.", "At a charge of 0 the defect can capture a hole from the valence-band top, which frees 1.01 eV. The atoms then move, by 2.6 amu^½ Å in mass-weighted distance, and give 0.24 eV to phonons, so the emission peaks at 0.77 eV. Of that relaxation, 0.05 eV is the correction for the cell's size, mostly for the ions' polarisation beyond it. The motion and its forces are only those within the cell. By the forces that set off that motion, the phonons' mean energy is 29 meV, and so the Huang–Rhys factor is 8.4. That makes the band 0.20 eV wide at half its height in the cold, and 0.28 eV at 300 K. The two states' parabolas cross 0.62 eV up, which is the classical barrier to capture without light. Any error in DD-RSH-CAM's gap passes into these energies. Stiff modes rule the phonons' mean energy, so the Huang–Rhys factor is a lower bound. This isn't the light of a transition within Mo's own d or f shells, which wasn't calculated. This hybrid's light, as it's calculated here, wasn't checked against measurement. This capture's relaxation rests on one k-point in the first supercell, and has no usable check on more. ", "Where Mo has a partly filled d or f shell, its levels are less sure, since its starting structures and spins come from semilocal functionals, and a hybrid too can misplace such a shell."]}, "run_times": ["HSE06 single point, with a search for lower states, in our DFT code (54 atoms): 141 s on 8 vCPUs (AMD EPYC).", "HSE06 relaxation, with a search for lower states, in our DFT code (54 atoms): 51 s on 8 vCPUs (AMD EPYC).", "HSE06 band edges of the host in our DFT code (2 atoms): 5 s on 16 vCPUs (AMD EPYC).", "HSE06 relaxation, with a search for lower states, in our DFT code, 10 runs (54 atoms): 13 to 34 s each on one H200.", "DD-RSH-CAM single point, with a search for lower states, in our DFT code (54 atoms): 185 s on 8 vCPUs (AMD EPYC).", "DD-RSH-CAM relaxation, with a search for lower states, in our DFT code, 2 runs (54 atoms): 76 to 481 s each on 8 vCPUs (AMD EPYC, Intel Xeon).", "DD-RSH-CAM band edges of the host in our DFT code (2 atoms): 6 s on 16 vCPUs (AMD EPYC).", "DD-RSH-CAM relaxation, with a search for lower states, in our DFT code, 9 runs (54 atoms): 23 to 51 s each on one H200.", "HSE06 single point, with a search for lower states, in our DFT code (54 atoms): 11 s on one H200.", "DD-RSH-CAM single point, with a search for lower states, in our DFT code (54 atoms): 18 s on one H200.", "HSE06 single point of a reference in our DFT code, 2 runs (1 atoms): 11 to 15 s each on 8 vCPUs (AMD EPYC).", "r²SCAN+rVV10 single point, with a search for lower states, in our DFT code, 4 runs (54 atoms): 26 to 272 s each on 8 vCPUs (AMD EPYC).", "r²SCAN+rVV10 single point of a reference in our DFT code, 2 runs (1 atoms): 3 to 4 s each on 8 vCPUs (AMD EPYC).", "G₀W₀ of the host in our DFT code (2 atoms): 6 s on 16 vCPUs (AMD EPYC).", "G₀W₀ of a doped supercell in our DFT code (54 atoms): 71 s on 16 vCPUs (AMD EPYC)."]}